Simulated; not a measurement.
{"formula": "Ni(SO4)2", "space_group": "R3", "property": "magnetic ground state among collinear orders", "method": {"name": "r²SCAN+U (U = 2.4 eV on Ni)", "program": "dft", "known_error": "On oxides and halides with a U in our tests, it told rightly whether a magnet has a net moment or is an antiferromagnet in 158 of 184, missed measured ordered moments by 0.3 μB on average, and gave an order to 10 of 11 that really have none. Its competing phases and elements may have used any of our builds. Put on one zero, their energies agreed within 0.13 meV per atom in nine of ten, but about one magnetic run in fifty ended in another state."}, "notes": ["The moments are spins alone, and a site's is that within a sphere whose radius is about 0.4 of its atom's shortest bond.", "A label such as Ni1 counts that element's sites, in the structure's order.", "In our tests on oxides, the gap in r²SCAN with a U missed measured ones by 0.5 eV on average, and was about as often too wide as too narrow."], "caution": "Some of these results are doubtful; see the notes after them.", "values": {"magnetic_order": "ferrimagnetic", "kind_of_order_is_decided_in_this_method": true, "net_moment_μB_per_formula_unit": 2.67, "magnetisation_T": 0.21, "site_moments_μB": {"Ni1": 1.78, "Ni2": -1.69, "Ni3": 1.8, "O1": 0.05, "O2": 0.06, "O3": 0.25, "O4": 0.04, "O5": 0.43, "O6": 0.44, "O8": 0.28}, "list_of_orders": [{"order": "the ground state's order (spins opposed in all of the Ni1–Ni2 pairs at 4.63 Å, all of the Ni2–Ni3 pairs at 4.81 Å and all of the Ni1–Ni2 pairs at 5.64 Å)", "energy_meV_per_magnetic_atom": -16.1}, {"order": "spins opposed in none of the Ni1–Ni2 pairs at 4.63 Å, all of the Ni2–Ni3 pairs at 4.81 Å and none of the Ni1–Ni2 pairs at 5.64 Å", "energy_meV_per_magnetic_atom": -8.9}, {"order": "spins opposed in all of the Ni1–Ni2 pairs at 4.63 Å, all of the Ni2–Ni3 pairs at 4.81 Å and none of the Ni1–Ni2 pairs at 5.64 Å", "energy_meV_per_magnetic_atom": -5.4}, {"order": "parallel spins", "energy_meV_per_magnetic_atom": 0}]}, "structure": {"cell": {"a": 8.254, "c": 22.818}, "sites": [["Ni", "3a", 0, 0, 0], ["Ni", "3a", 0, 0, 0.2023], ["Ni", "3a", 0, 0, 0.5119], ["S", "9b", -0.0022, 0.7113, 0.1068], ["S", "9b", 0.0337, 0.3664, 0.2698], ["O", "9b", 0.0063, 0.7968, 0.0507], ["O", "9b", 0.0509, 0.2178, 0.9456], ["O", "9b", 0.0903, 0.234, 0.56], ["O", "9b", 0.0883, 0.2298, 0.2534], ["O", "9b", 0.1447, 0.4698, 0.3226], ["O", "9b", 0.1642, 0.7311, 0.4359], ["O", "9b", 0.1889, 0.7561, 0.8191], ["O", "9b", 0.1865, 0.7432, 0.1231]], "relaxed_in": "r²SCAN+U (U = 2.4 eV on Ni)", "starting_structure": "a calculated one from the Materials Project"}, "ground_state": {"method": "r²SCAN+U", "program": "dft", "energy_above_hull_meV_per_atom": 165}, "notes_on_the_results": {"notes": ["By their coarse meshes of k-points, the list's energies can be several meV off.", "Spins are opposed in all of the Ni1–Ni2 pairs at 4.62 Å and in all of the Ni2–Ni3 pairs at 4.80 Å.", "This is the lowest state found from 17 collinear starts. The list's distances and energies, per Ni, are from rougher runs with fewer k-points, on the structure relaxed from parallel spins. With the two compared states relaxed and with the full k-points, this state lies 21 meV per Ni below parallel spins. The list leaves out further states, from −5.3 up.", "The electrons with a U may settle in several states, and this is the lowest that a search found in this cell."]}}